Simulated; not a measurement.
{"formula": "LaPt3Ge2", "space_group": "P6_3/mmc", "property": "plasma frequency and Fermi velocity", "method": {"name": "r²SCAN", "program": "The DFT code and BoltzTraP2 26.3.1", "known_error": "In our tests on 28 metals, its plasma frequencies missed the measured ones by 13% in the median and were mostly too high, most of all in the magnets Fe and FeSn, at 1.7 and 2.6 times the measured."}, "notes": ["BoltzTraP2 interpolated the bands from 192 irreducible k-points. The sums over the Fermi surface are at 300 K, without spin–orbit coupling. The plasma frequency is Drude's, unscreened. All electrons are taken to have one mean free path λ, which isn't calculated. Correlations that make electrons heavier are left out."], "values": {"plasma_frequency_eV": 5.15, "rms_fermi_velocity_1e5_m_per_s": 6.39, "resistivity_times_mean_free_path_1e-16_ohm_m2": 12.8, "lowest_plasma_frequency_eV": 3.06, "highest_plasma_frequency_eV": 5.92, "resistivity_times_mean_free_path_along_best_axis_1e-16_ohm_m2": 10.1, "resistivity_times_mean_free_path_along_worst_axis_1e-16_ohm_m2": 27.0}, "structure": {"cell": {"a": 4.327, "c": 13.906}, "sites": [["La", "2b", 0, 0, 0.25], ["Pt", "2a", 0, 0, 0], ["Pt", "4f", "1/3", "2/3", 0.0894], ["Ge", "4f", "1/3", "2/3", 0.606]], "relaxed_in": "r²SCAN", "starting_structure": "a calculated one from the Alexandria database"}, "ground_state": {"method": "r²SCAN", "program": "dft", "energy_above_hull_meV_per_atom": 90, "magnetic_order": "none"}, "notes_on_the_results": {"notes": ["The plasma frequency is 5.92 eV in the ab plane and 3.06 along c, with a root mean square of 5.15. On their own k-mesh, these sums have 0.47 states per eV and atom at the Fermi level.", "The resistivity times λ is 10.1 × 10⁻¹⁶ Ω m² in the ab plane and 27.0 along c, with a harmonic mean of 12.8.", "The remaining notes are on the crystal's structure and ground state.", "Another structure of this formula, one from Alexandria in space group C2/m, lies 76 meV per atom below the crystal."]}, "run_times": {"this_property": ["r²SCAN single point with band energies (12 atoms, 243 k-points, bands at 48 k-points): 21 s on 4 vCPUs (Intel Xeon).", "r²SCAN single point with band energies, 4 runs (12 atoms, 243 k-points): from 10 s (bands at 81 k-points) to 38 s (bands at 320 k-points) on 16 vCPUs (Intel Xeon), summing to 1.7 min.", "BoltzTraP2, band interpolation and Boltzmann transport, 3 runs (12 atoms): from 10 s (8 bands, 48 irreducible k-points) to 11 s (9 bands, 192 irreducible k-points) on 4 vCPUs (AMD EPYC), summing to 31 s.", "Together these used 31 vCPU-minutes."]}}